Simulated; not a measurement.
{"formula": "Ti2Ta4Al3C3", "space_group": "C2/c", "property": "Bader charges", "method": {"name": "r²SCAN, with Bader's analysis of the density", "program": "our DFT code", "known_error": "In our tests on over 100 crystals, our DFT code's and VASP's mean charges of an element differed by 0.01 e in the median, and by about 0.3 e at most, in perchlorates, where our DFT code's match a calculation with all the electrons."}, "notes": ["A Bader charge is not an oxidation state: in a salt it's usually smaller, and in an alloy it also counts how the atoms share the space.", "Our own script averages the atoms' charges, and gives any maximum of the density on a bond between two like atoms of a non-metal or metalloid to those atoms.", "Electrons between the atoms, as in an electride, count as an atom's unless the density has a maximum there.", "The values leave out spin–orbit coupling."], "structure": {"cell": {"a": 9.193, "b": 5.306, "c": 14.201, "beta": 102.46}, "sites": [["Ti", "8f", 0.0534, 0.0829, 0.9125], ["Ta", "8f", 0.1128, 0.4147, 0.0888], ["Ta", "8f", 0.2213, 0.4172, 0.4112], ["Al", "4e", 0, 0.5886, 0.25], ["Al", "8f", 0.164, 0.0805, 0.2503], ["C", "4c", 0.25, 0.25, 0], ["C", "8f", 0.0828, 0.2484, 0.5]], "relaxed_in": "r²SCAN", "starting_structure": "a calculated one from the Open Quantum Materials Database"}, "values": {"mean_charges_e": {"Ti": 1.43, "Ta": 1.06, "Al": -0.37, "C": -2.0}, "mean_basin_volumes_Å3": {"Ti": 9.7, "Ta": 15.3, "Al": 18.2, "C": 11.3}}, "ground_state": {"method": "r²SCAN", "program": "our DFT code", "energy_above_hull_meV_per_atom": 0, "magnetic_order": "none"}, "run_times": {"this_property": ["Our DFT code, r²SCAN single point with Bader charges (24 atoms, 288 k-points): 28 s on 16 vCPUs (AMD EPYC)."]}}